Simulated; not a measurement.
{"formula": "Cs2LiAlBr6", "space_group": "Fm-3m", "property": "spin–orbit splittings at the band edges", "method": {"name": "r²SCAN with spin–orbit coupling", "program": "dft", "known_error": "In our tests on 11 semiconductors with no atom heavier than tellurium, r²SCAN's split-off energies were typically 5% under the measured ones (in Carrier and Wei, arXiv:cond-mat/0403409), while its gaps are usually too narrow, and its spin splittings have had only one test against measurement (Sakano et al., arXiv:1205.3005)."}, "notes": ["The bands, and so the gap, were made self-consistent with spin–orbit coupling, with no atom moved.", "The crystal has an inversion, which with time reversal keeps every level twofold, so no band's spins are split.", "The remaining notes are on the crystal's structure and ground state.", "The gap of a halide in r²SCAN+rVV10 is typically 25 to 35% too narrow, by our tests."], "structure": {"cell": {"a": 10.577}, "sites": [["Cs", "8c", 0.25, 0.25, 0.25], ["Li", "4a", 0, 0, 0], ["Al", "4b", 0.5, 0.5, 0.5], ["Br", "24e", 0.2618, 0, 0]], "relaxed_in": "r²SCAN+rVV10", "starting_structure": "a calculated one from the Alexandria database"}, "values": {"r²SCAN_gap_without_the_coupling_eV": 3.11, "r²SCAN_gap_with_the_coupling_eV": 3.01, "valence_top_at": "Γ", "conduction_bottom_at": "Γ", "valence_split_off_energy_eV": 0.29, "valence_spin_splitting_meV": 0, "valence_spin_splitting_coefficient_α_eV_Å": 0, "conduction_spin_splitting_meV": 0, "conduction_spin_splitting_coefficient_α_eV_Å": 0}, "ground_state": {"method": "r²SCAN+rVV10", "program": "dft", "energy_above_hull_meV_per_atom": 31, "magnetic_order": "none"}, "notes_on_the_results": {"notes": ["Without the coupling, the valence edge at Γ is a threefold level. With it, the edge there is fourfold, counting spins, and a twofold level lies 295 meV lower, which is the split-off energy.", "Without the coupling, the conduction edge isn't a threefold level that lies clear of the other bands, so it gets no split-off energy."]}, "run_times": {"this_property": ["r²SCAN single point, 2 runs (10 atoms): 5 s (3×3×3 k-mesh) and 5 s (5×5×5 k-mesh) on 4 vCPUs (Intel Xeon).", "r²SCAN single point with band energies, 2 runs (10 atoms, 3×3×3 k-mesh): 3 s (bands at 2 k-points) and 6 s (bands at 20 k-points) on 4 vCPUs (Intel Xeon).", "r²SCAN+SOC single point with band energies (10 atoms, 3×3×3 k-mesh, with a search for the band edges over many further k-points): 4 s on 16 vCPUs (Intel Xeon).", "Together these used 2.3 vCPU-minutes."]}}